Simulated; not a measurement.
{"formula": "Mo9Se11", "space_group": "P6_3/m", "property": "dilute substitutional solute", "of": {"solute": "Al"}, "method": {"name": "r²SCAN supercell, relaxed in a fixed cell and corrected for its strain", "program": "dft", "known_error": "In pure non-magnetic metals, plain r²SCAN missed 22 measured heats of solution by 0.13 eV on average and up to 0.5, 32 changes of volume by 0.6 Å³ and up to 3.8, with transition metals' the worst, and 18 bindings with a vacancy by 0.07 eV and up to 0.2, and all three heats at saturation were 0.3 to 0.7 eV too high; no compound was checked."}, "notes": ["One atom of Al took the place of one of Mo or Se in a supercell of 80 atoms that repeats every 9.6 Å, and the atoms were relaxed in the fixed cell. Each of five unlike sites was calculated.", "An element's sites are numbered in the order in which the structure lists them."], "structure": {"cell": {"a": 9.559, "c": 12.192}, "sites": [["Mo", "6h", 0.1789, 0.5007, 0.25], ["Mo", "12i", 0.1646, 0.6467, 0.0615], ["Se", "4f", "1/3", "2/3", 0.6031], ["Se", "6h", 0.0099, 0.6414, 0.25], ["Se", "12i", 0.0389, 0.3368, 0.0783]], "relaxed_in": "r²SCAN", "starting_structure": "a measured one from the Crystallography Open Database"}, "values": {"replaces": "Mo", "site": ["Mo", "12i", 0.1646, 0.6467, 0.0615], "heat_of_solution_from_its_element_eV": 0.16, "chemical_potential_of_the_replaced_atom_for_that_heat_from_its_element_eV": 0.0, "heat_of_solution_at_saturation_eV": 1.19, "change_of_volume_Å3_per_solute_atom": 1.1}, "ground_state": {"method": "r²SCAN", "program": "dft", "energy_above_hull_meV_per_atom": 52, "magnetic_order": "none"}, "notes_on_the_results": {"notes": ["Its heat of solution on Mo2 is 0.16 eV, counted from fcc Al (space group Fm-3m). By these energies the host lies above a mixture of other phases, and so can't grow in equilibrium. The conditions that those would set stand in for its growth, with a chemical potential, counted from the element at 0 K, of 0.00 eV for Mo. The heat would be 0.55 eV on Se1, 0.59 eV on Se3, 0.60 eV on Se2 and 0.77 eV on Mo1. At saturation the heat on Mo2 is 1.19 eV, with chemical potentials, counted from the elements at 0 K, of −1.03 eV for Al and 0.00 eV for Mo, in equilibrium with elemental Mo and solid Mo₃Al from the Materials Project. The higher the heat at saturation, the less dissolves. The host lies 52 meV per atom above its competing phases of other formulas, and is taken as level with them for the chemical potentials, which is a convention: setting them by the host and some of those phases could move a heat by many times that much.", "With the Al on Mo2, relaxing moves the nearest atoms: 5 Se by between 0.15 Å inwards and 0.10 Å outwards; 4 Mo by between 0.08 Å inwards and 0.06 Å outwards. The Al ends 0.36 Å off the site, and as nearest neighbours has 5 Se at 2.44 to 2.70 Å and 4 Mo at 2.85 to 3.01 Å. By the cell's stress and the host's bulk modulus, each atom of Al would swell the crystal by 1.1 Å³, or 4% of a mean atom's volume. This state has no moments, and no run started with one on the solute.", "On Se1 the Al would change the volume by −6.9 Å³, ends 1.37 Å off the site, and has 4 Se at 2.61 to 2.95 Å and 1 Mo at 2.83 Å. On Se3 it would change the volume by −1.6 Å³, ends 1.61 Å off the site, and has 2 Se at 2.43 to 2.86 Å and 2 Mo at 2.62 to 2.80 Å. On Se2 it would change the volume by +0.6 Å³, ends 1.66 Å off the site, and has 2 Se at 2.47 Å and 1 Mo at 2.59 Å. On Mo1 it would change the volume by +1.6 Å³, and has 4 Se at 2.41 to 2.56 Å and 6 Mo at 2.87 to 3.02 Å.", "No site between the atoms was calculated. Each cell was relaxed again after the Al had been pushed 0.3 Å off its place, so that no symmetry could hold it. That lowered the cell's energy by 0.29 eV for the lone Al on Se1, and the results above are for that form. A lower form may still have been missed. Zero-point motion and the entropy of vibrations are left out."]}, "run_times": {"this_property": ["Choice of a supercell: 2 s on 16 vCPUs (AMD EPYC).", "r²SCAN single point (40 atoms, 6×6×6 k-mesh): 4 s on one H100 GPU.", "r²SCAN single point, 14 runs: from 40 s (40 atoms, 6×6×6 k-mesh) to 10 min (80 atoms, 108 k-points) on 16 vCPUs (AMD EPYC), summing to 58 min.", "r²SCAN relaxation in a fixed cell, 16 runs (80 atoms, 18 k-points): from 1.8 min (6 steps) to 9.1 min (21 steps) on 16 vCPUs (AMD EPYC), summing to 66 min.", "Together these used 33 vCPU-hours and 4 s of an H100.", "Its runs, timed or not, include those on the perfect crystal, but not any shared ones behind its elements' energies and its competing phases."]}}